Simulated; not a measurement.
{"formula": "Y5NiAg4", "space_group": "P4/mmm", "property": "optical response and colour of a metal", "method": {"name": "r²SCAN", "program": "dft", "known_error": "In our tests on 21 metals, its reflectance near 633 nm missed the measured one by 4 percentage points in the median, but by 19 to 28 in copper, TiN and AuAl₂, and in an earlier test by 38 in VN."}, "notes": ["The spectrum is that of independent particles, without local fields or spin–orbit coupling. The free electrons' damping isn't calculated, but taken as 0.1 eV. The transitions between bands are smeared by 0.1 eV, and their lifetimes, which would smooth peaks and dips, are left out.", "A reflectance is a flat surface's at normal incidence, and the colour is that of its mirror reflection in daylight. They and ε are means over polarisations. The film is free-standing and has that mean ε, and the sunlight is AM1.5G. The sphere is far smaller than the wavelength, and a value for a range is a mean over photon energy.", "r²SCAN puts the filled d bands of Ag too high, so any transitions from them begin too low, in a true metal by some tenths of an eV.", "The lowest plasmon is taken as the first energy at which ε₁ rises through zero with an ε₂ under 2, or under 5 if that zero is sharp. The strongest peak of energy loss can lie far higher. Over 8 eV ε₁ often grazes zero, so the plasmon can be many eV wide, and another zero could have counted. Its energy hasn't been tested against measurement."], "structure": {"cell": {"a": 3.543, "c": 18.217}, "sites": [["Y", "1a", 0, 0, 0], ["Y", "2g", 0, 0, 0.2048], ["Y", "2g", 0, 0, 0.4112], ["Ni", "1d", 0.5, 0.5, 0.5], ["Ag", "2h", 0.5, 0.5, 0.1021], ["Ag", "2h", 0.5, 0.5, 0.307]], "relaxed_in": "r²SCAN", "starting_structure": "a calculated one from the Alexandria database"}, "values": {"unscreened_plasma_energy_of_free_electrons_eV": 4.95, "least_unscreened_plasma_energy_over_polarisations_eV": 4.78, "polarisation_of_plasmon_and_onset": "none, as they are those of the mean ε", "lowest_plasmon_eV": 11.56, "interband_onset_eV": null, "reflectance_percent": {"450 nm": 35, "550 nm": 40, "633 nm": 50, "650 nm": 51}, "permittivity_at_633_nm": {"ε1": -3.4, "ε2": 7.2}, "interband_ε2": {"0.5 eV": 58, "0.75 eV": 40, "1 eV": 21, "1.25 eV": 11, "1.5 eV": 6.5, "2 eV": 6.9, "3 eV": 6.1, "5 eV": 6.3}, "plasmonic_quality_−ε1/ε2_at_633_nm": 0.47, "colour_CIELAB": {"L*": 71, "a*": 5, "b*": 8, "C*": 10}, "sunlight_absorbed_by_an_opaque_piece_percent": 39, "daylight_through_a_10_nm_film_percent": 51, "width_of_hyperbolic_range_eV": 0.0, "absorption_of_a_small_sphere_in_water_um2_per_um3": {"400 to 700 nm": 32, "700 to 1350 nm": 8.0}, "mean_interband_ε2_from_800_to_2500_nm": 25}, "ground_state": {"method": "r²SCAN", "program": "dft", "energy_above_hull_meV_per_atom": 21, "magnetic_order": "none"}, "notes_on_the_results": {"notes": ["The free electrons' plasma energy is 4.95 eV (5.0 across c and 4.8 along c). The mean ε₁ first rises through zero at 2.56 eV, but with an ε₂ of 7.1 that is too damped to count as a plasmon. The lowest zero that is sharp, or has little loss, is the plasmon at 11.56 eV.", "Up to 8 eV, the mean ε₂ of the transitions between bands has local peaks of 8.4 at 4.3 eV and 6.9 at 6.1 eV. It is already over 1 at 0.3 eV, the lowest energy that is looked at, so no onset is given. A clear window, in which it stays under 1 just above the plasmon, is looked for only where the plasmon lies under 5 eV.", "At 633 nm, depending on the polarisation, it reflects 48% across c and 53% along c, a contrast of 5 points.", "The absorption of a small sphere of it in water has no strong, clear peak between 0.5 and 5 eV, but rises to 72 μm² per μm³ by 5 eV. The sphere's plasmon needs ε₁ near −3.5 and a small ε₂.", "From 5.07 eV to 5.46 eV, ε₁ is negative for one polarisation and positive for another, and that is the widest of several such stretches. But to count as hyperbolic it has to be larger in size than ε₂ in both, and no such range is 0.05 eV wide. Within that stretch it comes nearest at 5.28 eV, where ε is −0.74 + 5.2i across c and 0.78 + 5.5i along c."]}, "run_times": {"this_property": ["r²SCAN single point with independent-particle optics (10 atoms, 288 k-points, 173 bands, k·p interpolation between the k-points): 2.2 min on 4 vCPUs (AMD EPYC)."]}}